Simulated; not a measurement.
{"formula": "Ba2Au7Sn", "space_group": "P-4m2", "property": "Bader charges", "method": {"name": "r²SCAN, with Bader's analysis of the density", "program": "our DFT code", "known_error": "In our tests on over 100 crystals, our DFT code's and VASP's mean charges of an element differed by 0.01 e in the median, and by about 0.3 e at most, in perchlorates, where our DFT code's match a calculation with all the electrons."}, "notes": ["Sites are numbered by element in the order of the structure's list, and are given only where an element's atoms differ by 0.05 e or more.", "A Bader charge is not an oxidation state: in a salt it's usually smaller, and in an alloy it also counts how the atoms share the space.", "Our own script averages the atoms' charges, and gives any maximum of the density on a bond between two like atoms of a non-metal or metalloid to those atoms.", "Electrons between the atoms, as in an electride, count as an atom's unless the density has a maximum there.", "The values leave out spin–orbit coupling."], "values": {"mean_charges_e": {"Ba": 1.41, "Au": -0.48, "Sn": 0.51}, "charges_of_unlike_sites_e": {"Au1": -0.32, "Au2": -0.31, "Au3": -0.42, "Au4": -0.67, "Au5": -0.47}, "mean_basin_volumes_Å3": {"Ba": 26.0, "Au": 24.6, "Sn": 23.2}}, "structure": {"cell": {"a": 4.549, "c": 11.967}, "sites": [["Ba", "2g", 0, 0.5, 0.2371], ["Au", "1a", 0, 0, 0], ["Au", "1b", 0.5, 0.5, 0], ["Au", "1c", 0.5, 0.5, 0.5], ["Au", "2g", 0, 0.5, 0.6379], ["Au", "2g", 0, 0.5, 0.863], ["Sn", "1d", 0, 0, 0.5]], "relaxed_in": "r²SCAN", "starting_structure": "a calculated one from the Alexandria database"}, "ground_state": {"method": "r²SCAN", "program": "our DFT code", "energy_above_hull_meV_per_atom": 41, "magnetic_order": "none"}, "run_times": {"this_property": ["Our DFT code, r²SCAN single point with Bader charges (10 atoms, 384 k-points): 41 s on 4 vCPUs (AMD EPYC)."]}}